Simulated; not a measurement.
{"formula": "LiAc2PdO6", "space_group": "P2_1/c", "property": "orbital make-up of the electronic states", "method": {"name": "r²SCAN, with Löwdin's projections of the states", "program": "our DFT code", "known_error": "In our tests on 61 crystals, our DFT code and VASP agreed within 0.05 eV on a centre and 1 point on a share nine times in ten, but another choice of orbitals often changes a share by 10 to 60% of itself, and typically moves a centre by 0.1 eV, or by 0.3 for an early metal's d and 0.7 for a metal's p."}, "notes": ["Our DFT code projects the states on free atoms' orbitals, made orthogonal by Löwdin's method, and our own script averages over energy, so counts and shares are approximate.", "A shell's centre is the mean energy of the middle 80% of its filled states, over all its element's atoms, and its marks are the means around their 10% and 90% points. Its count includes its share of the bonds, so a formally empty shell has one too.", "What a shell has below the lowest energy that is counted, as in the 2s bands of N, O and F, is left out, so its count can be short.", "Energies are from the Fermi level, and states are counted down to −12 eV. A shell may have gaps between its marks, so its centre is a mean and needn't be a level. Weight in a distant band can pull a mark far out, and the centre too.", "Densities of states are of both spins, and are converged to about 5%, except beside narrow peaks and in dips. Those at the Fermi level are averaged over about 0.1 eV, so beside a steep edge they take in its tail.", "The rest of the states lies in shells that aren't named, such as most elements' outer s, or in no orbital, as between the atoms. Most metals' empty p shells aren't projected on, so their neighbours' counts and shares take in part of that weight.", "The d shell of Ac is wide enough to take in part of the neighbours' states, so its weight in the filled states and at the Fermi level can be too high.", "The f shell of Ac is empty in the free atom, so its count is mixed in from other states, and its weight in the filled states and at the Fermi level depends much on the projection.", "The values leave out spin–orbit coupling.", "The remaining notes are on the crystal's structure and ground state.", "Without a U, r²SCAN can turn an insulating oxide or halide with moments into a metal.", "r²SCAN can give a metal moments that are too large, or that the real one lacks, and can choose the wrong order."], "structure": {"cell": {"a": 5.666, "b": 5.591, "c": 9.747, "beta": 125.46}, "sites": [["Li", "2a", 0, 0, 0], ["Pd", "2d", 0.5, 0, 0.5], ["Ac", "4e", 0.2507, 0.0152, 0.7491], ["O", "4e", 0.2049, 0.0025, 0.2549], ["O", "4e", 0.2647, 0.7266, 0.0275], ["O", "4e", 0.3004, 0.2351, 0.0256]], "relaxed_in": "r²SCAN", "starting_structure": "a calculated one from the Alexandria database"}, "values": {"filled_shells": {"Pd 4d": {"electrons_per_atom": 7.7, "centre_eV": -4.32, "lower_mark_eV": -5.6, "upper_mark_eV": -0.5}, "Ac 6d": {"electrons_per_atom": 1.0, "centre_eV": -2.47, "lower_mark_eV": -5.1, "upper_mark_eV": -0.7}, "Ac 5f": {"electrons_per_atom": 0.4, "centre_eV": -2.19, "lower_mark_eV": -4.8, "upper_mark_eV": -0.6}, "O 2p": {"electrons_per_atom": 4.8, "centre_eV": -2.01, "lower_mark_eV": -4.8, "upper_mark_eV": -0.5}}, "states_at_the_fermi_level_per_eV_per_atom": 0.64, "mean_states_per_eV_per_atom_in_ranges_from_the_fermi_level": {"−1.5 to 0 eV": 1.0, "−0.3 to 0 eV": 0.67, "0 to 0.3 eV": 0.32, "0 to 1.5 eV": 0.064}, "shares_at_the_fermi_level_percent": {"O 2p": 65, "Pd 4d": 27, "Ac 6d": 3, "Ac 5f": 2, "the rest": 3}, "states_at_the_fermi_level_per_eV_per_atom_of_its_element": {"Pd 4d": 1.7, "Ac 6d": 0.11, "Ac 5f": 0.06, "O 2p": 0.69}}, "ground_state": {"method": "r²SCAN", "program": "our DFT code", "energy_above_hull_meV_per_atom": 0, "magnetic_order": "ferromagnetic"}, "notes_on_the_results": {"notes": ["Within 1.5 eV of the Fermi level the density of states, per eV and atom and averaged over about 0.1 eV, is highest (1.19) at −1.00 eV. It stays above half of that from −2.43 to −0.18 eV, which reaches beyond those 1.5 eV. Within 1.5 eV of the Fermi level it is lowest (0.000) at +1.25 eV."]}, "run_times": {"this_property": ["Our DFT code, r²SCAN single point with density of states (20 atoms, 245 k-points, 1,296-point k-mesh for the density of states, spin-polarised): 4.9 min on 16 vCPUs (Intel Xeon)."]}}